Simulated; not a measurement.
{"formula": "Pd2PtAu3", "space_group": "P-1", "property": "plasma frequency and Fermi velocity", "method": {"name": "r²SCAN", "program": "The DFT code and BoltzTraP2 26.3.1", "known_error": "In our tests on 28 metals, its plasma frequencies missed the measured ones by 13% in the median and were mostly too high, most of all in the magnets Fe and FeSn, at 1.7 and 2.6 times the measured."}, "notes": ["BoltzTraP2 interpolated the bands from 11546 irreducible k-points. The sums over the Fermi surface are at 300 K, without spin–orbit coupling. The plasma frequency is Drude's, unscreened. All electrons are taken to have one mean free path λ, which isn't calculated. Correlations that make electrons heavier are left out."], "structure": {"cell": {"a": 4.898, "b": 6.365, "c": 6.992, "alpha": 68.2, "beta": 90.06, "gamma": 75.27}, "sites": [["Pd", "2i", 0.1212, 0.3781, 0.3726], ["Pd", "2i", 0.3721, 0.1335, 0.1236], ["Pt", "2i", 0.2077, 0.617, 0.9608], ["Au", "2i", 0.0459, 0.1209, 0.7941], ["Au", "2i", 0.2939, 0.8743, 0.5436], ["Au", "2i", 0.4605, 0.3711, 0.7111]], "relaxed_in": "r²SCAN", "starting_structure": "a calculated one from the Alexandria database"}, "values": {"plasma_frequency_eV": 4.43, "rms_fermi_velocity_1e5_m_per_s": 4.69, "resistivity_times_mean_free_path_1e-16_ohm_m2": 13.9, "lowest_plasma_frequency_eV": 3.73, "highest_plasma_frequency_eV": 5.05, "resistivity_times_mean_free_path_along_best_axis_1e-16_ohm_m2": 11.6, "resistivity_times_mean_free_path_along_worst_axis_1e-16_ohm_m2": 17.5}, "ground_state": {"method": "r²SCAN", "program": "dft", "energy_above_hull_meV_per_atom": 32, "magnetic_order": "none"}, "notes_on_the_results": {"notes": ["The plasma frequency is 5.05 eV at 8° from [011], 4.40 at 15° from [1−11] and 3.73 at 16° from a, with a root mean square of 4.43. On their own k-mesh, these sums have 0.55 states per eV and atom at the Fermi level.", "The resistivity times λ is 11.6 × 10⁻¹⁶ Ω m² at 11° from [011], 13.7 at 14° from [1−11] and 17.5 at 22° from a, with a harmonic mean of 13.9."]}, "run_times": {"this_property": ["r²SCAN single point with band energies, 28 runs (12 atoms, 240 k-points): from 22 s (bands at 741 k-points) to 79 s (bands at 791 k-points) on 16 vCPUs, summing to 21 min.", "BoltzTraP2, band interpolation and Boltzmann transport, 3 runs (12 atoms): from 7 s (11 bands, 196 irreducible k-points) to 22 s (10 bands, 1,483 irreducible k-points) on 4 vCPUs (AMD EPYC), summing to 39 s.", "BoltzTraP2, band interpolation and Boltzmann transport, 2 runs (12 atoms, 10 bands): 43 s (3,953 irreducible k-points) and 6.0 min (11,546 irreducible k-points) on 32 vCPUs (Intel Xeon).", "Together these used 9.2 vCPU-hours."]}}